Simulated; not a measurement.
{"formula": "Ca2Bi2O5", "space_group": "P2_1/c", "property": "phonon spectrum", "method": {"name": "harmonic phonons by finite displacements in r²SCAN", "program": "Our DFT code for the forces and phonopy 4.13 for the interpolation, with our own scripts for the force constants and sums", "known_error": "In our tests of r²SCAN, 11 of 136 crystals with a measured structure had an imaginary mode, and in 7 crystals whose lowest mode was at 20i to 73i cm⁻¹, VASP's lay within 9 cm⁻¹ of it."}, "notes": ["The force constants are from frozen waves at 8 distinct wavevectors, on a superlattice that is at least 12 Å across.", "The LO–TO splitting is from Born charges and ε∞ found by perturbation theory in our DFT code with r²SCAN.", "The optical frequencies at Γ are without the shift of the longitudinal modes.", "The zone's boundary is listed only where a wave doubles the cell.", "The dispersion's lines are in the reciprocal axes of the conventional cell, and run from Γ up to the wave that doubles the primitive cell. A point with * is interpolated, which is least sure for the lowest branches, and can make a real mode imaginary. At ζ = 0 the longitudinal modes have their shift for that direction.", "A negative frequency is an imaginary one.", "Wavevectors q are in the reciprocal axes of the conventional cell.", "The vibrations are calculated without spin–orbit coupling, which can shift them with such heavy atoms.", "The remaining notes are on the crystal's structure and ground state.", "With spin–orbit coupling a gap in r²SCAN is usually too narrow, so it needn't be nearer the real one than the gap without."], "caution": "Some of these results are doubtful; see the notes after them.", "values": {"has_imaginary_modes": true, "most_imaginary_frequency_cm-1": -60, "most_imaginary_at": "q = (1/2, 0, 0)", "highest_frequency_cm-1": 649, "optical_frequencies_at_gamma_cm-1": [-42, -39, 63, 69, 79, 88, 90, 92, 96, 102, 118, 130, 139, 142, 153, 153, 173, 173, 183, 187, 188, 193, 206, 212, 235, 242, 253, 267, 274, 282, 295, 305, 305, 319, 322, 324, 331, 365, 376, 379, 412, 442, 462, 483, 499, 501, 506, 586, 588, 596, 609], "highest_longitudinal_frequency_at_gamma_cm-1": 649, "frequencies_at_zone_boundary_cm-1": {"q = (1/2, 0, 0)": [-60, 20, 35, 38, 43, 59, 84, 84, 91, 92, 93, 113, 122, 122, 131, 139, 143, 146, 157, 168, 169, 182, 185, 199, 206, 208, 226, 250, 253, 262, 264, 269, 280, 296, 305, 308, 317, 322, 325, 332, 375, 375, 394, 416, 462, 479, 491, 504, 505, 524, 585, 586, 617, 626], "q = (1/2, 0, 1/2)": [-45, -45, 52, 52, 58, 58, 66, 66, 90, 90, 106, 106, 110, 110, 133, 133, 147, 147, 149, 149, 173, 173, 193, 193, 213, 213, 223, 223, 246, 246, 276, 276, 288, 288, 317, 317, 328, 328, 333, 333, 363, 363, 406, 406, 470, 470, 493, 493, 522, 522, 592, 592, 611, 611], "q = (1/2, 1/2, 1/2)": [-43, -43, 54, 54, 60, 60, 74, 74, 85, 85, 111, 111, 111, 111, 143, 143, 146, 146, 157, 157, 167, 167, 195, 195, 210, 210, 222, 222, 253, 253, 258, 258, 298, 298, 306, 306, 332, 332, 339, 339, 351, 351, 397, 397, 456, 456, 517, 517, 525, 525, 595, 595, 608, 608], "q = (1/2, 1/2, 0)": [-38, -38, 47, 47, 57, 57, 87, 87, 99, 99, 105, 105, 108, 108, 139, 139, 150, 150, 159, 159, 177, 177, 198, 198, 213, 213, 225, 225, 242, 242, 272, 272, 280, 280, 316, 316, 322, 322, 349, 349, 364, 364, 396, 396, 457, 457, 485, 485, 542, 542, 596, 596, 608, 608], "q = (0, 1/2, 0)": [-27, -27, 47, 47, 69, 69, 71, 71, 88, 88, 99, 99, 106, 106, 137, 137, 147, 147, 168, 168, 179, 179, 196, 196, 213, 213, 237, 237, 251, 251, 267, 267, 277, 277, 310, 310, 315, 315, 330, 330, 383, 383, 396, 396, 467, 467, 479, 479, 535, 535, 591, 591, 627, 627], "q = (0, 1/2, 1/2)": [-16, -16, 50, 50, 64, 64, 69, 69, 83, 83, 96, 96, 108, 108, 136, 136, 154, 154, 160, 160, 174, 174, 187, 187, 207, 207, 221, 221, 256, 256, 260, 260, 289, 289, 312, 312, 331, 331, 335, 335, 360, 360, 410, 410, 467, 467, 467, 467, 550, 550, 591, 591, 614, 614], "q = (0, 0, 1/2)": [17, 17, 47, 47, 67, 67, 71, 71, 84, 84, 91, 91, 103, 103, 128, 128, 140, 140, 162, 162, 173, 173, 188, 188, 199, 199, 247, 247, 250, 250, 270, 270, 295, 295, 307, 307, 328, 328, 338, 338, 377, 377, 406, 406, 456, 456, 484, 484, 541, 541, 593, 593, 607, 607]}, "dispersion_cm-1": {"(ζ, 0, 0)": {"ζ = 0": [-42, 0, 0, 0, 63, 69, 79, 86, 90, 92, 96, 100, 102, 118, 139, 142, 142, 153, 162, 173, 173, 183, 188, 188, 193, 206, 230, 242, 252, 253, 267, 274, 282, 295, 305, 306, 319, 322, 331, 345, 376, 379, 395, 412, 442, 483, 497, 499, 506, 529, 586, 588, 609, 633], "ζ = 1/4*": [-49, 20, 25, 38, 56, 56, 77, 82, 89, 93, 94, 98, 115, 126, 135, 136, 149, 151, 160, 168, 176, 180, 187, 194, 198, 207, 229, 243, 254, 254, 268, 272, 282, 295, 306, 308, 314, 322, 328, 340, 375, 377, 395, 414, 451, 481, 494, 500, 508, 527, 586, 587, 612, 630], "ζ = 1/2": [-60, 20, 35, 38, 43, 59, 84, 84, 91, 92, 93, 113, 122, 122, 131, 139, 143, 146, 157, 168, 169, 182, 185, 199, 206, 208, 226, 250, 253, 262, 264, 269, 280, 296, 305, 308, 317, 322, 325, 332, 375, 375, 394, 416, 462, 479, 491, 504, 505, 524, 585, 586, 617, 626]}, "(0, ζ, 0)": {"ζ = 0": [-41, -39, 0, 0, 0, 63, 70, 79, 88, 90, 92, 101, 102, 130, 138, 139, 142, 153, 153, 173, 183, 187, 188, 193, 206, 212, 226, 235, 253, 256, 267, 274, 282, 296, 305, 305, 319, 322, 324, 346, 365, 376, 395, 412, 462, 463, 483, 499, 501, 537, 588, 596, 609, 649], "ζ = 1/4*": [-36, -29, 26, 35, 53, 61, 66, 85, 86, 92, 96, 98, 101, 122, 132, 139, 140, 149, 163, 172, 179, 188, 193, 198, 208, 214, 223, 228, 257, 260, 266, 272, 278, 290, 302, 308, 317, 319, 326, 341, 370, 382, 392, 408, 463, 465, 482, 485, 520, 538, 585, 603, 608, 643], "ζ = 1/2": [-27, -27, 47, 47, 69, 69, 71, 71, 88, 88, 99, 99, 106, 106, 137, 137, 147, 147, 168, 168, 179, 179, 196, 196, 213, 213, 237, 237, 251, 251, 267, 267, 277, 277, 310, 310, 315, 315, 330, 330, 383, 383, 396, 396, 467, 467, 479, 479, 535, 535, 591, 591, 627, 627]}, "(0, 0, ζ)": {"ζ = 0": [-42, -34, 0, 0, 0, 63, 69, 79, 90, 91, 92, 96, 102, 118, 133, 139, 142, 153, 164, 173, 173, 183, 187, 188, 193, 206, 235, 242, 253, 267, 274, 282, 287, 295, 305, 308, 319, 322, 331, 361, 376, 379, 396, 412, 442, 468, 483, 499, 506, 559, 586, 588, 609, 621], "ζ = 1/4*": [-23, -16, 29, 32, 58, 63, 64, 72, 78, 89, 94, 97, 106, 121, 125, 135, 139, 148, 165, 167, 175, 182, 182, 187, 194, 202, 237, 241, 261, 262, 271, 280, 286, 295, 306, 311, 314, 325, 334, 349, 381, 382, 396, 409, 447, 465, 485, 486, 522, 554, 586, 596, 602, 619], "ζ = 1/2": [17, 17, 47, 47, 67, 67, 71, 71, 84, 84, 91, 91, 103, 103, 128, 128, 140, 140, 162, 162, 173, 173, 188, 188, 199, 199, 247, 247, 250, 250, 270, 270, 295, 295, 307, 307, 328, 328, 338, 338, 377, 377, 406, 406, 456, 456, 484, 484, 541, 541, 593, 593, 607, 607]}}, "density_of_states": {"bin_width_cm-1": 40, "percent_of_modes": [2, 9, 11, 9, 10, 7, 8, 8, 7, 5, 2, 4, 4, 3, 3, 4, 0], "percent_imaginary": 3.2}, "mean_frequency_cm-1": null, "zero_point_energy_meV_per_atom": null, "vibrational_entropy_J_per_K_mol_atoms": null, "isochoric_heat_capacity_J_per_K_mol_atoms": null}, "structure": {"cell": {"a": 7.034, "b": 6.665, "c": 6.243, "beta": 104.15}, "sites": [["Ca", "4e", 0.3892, 0.0811, 0.2093], ["Bi", "4e", 0.1235, 0.6187, 0.2297], ["O", "2a", 0, 0, 0], ["O", "4e", 0.3104, 0.6779, 0.9396], ["O", "4e", 0.3339, 0.1041, 0.8197]], "relaxed_in": "r²SCAN", "starting_structure": "a guess, made by putting other elements into another crystal's structure, and relaxing or resizing it with learned potentials"}, "ground_state": {"method": "r²SCAN", "program": "our DFT code", "energy_above_hull_meV_per_atom": 51, "magnetic_order": "none"}, "notes_on_the_results": {"notes": ["There are imaginary modes at 7 of the 8 wavevectors that were calculated. The lowest calculated mode is 60i cm⁻¹ at q = (1/2, 0, 0). It has 56% of its kinetic energy on O, 23% on Ca and 22% on Bi. O moves furthest. So the crystal would distort at 0 K, unless zero-point motion prevents it. Heat can make such a structure stable, which harmonic phonons can't show.", "The sums over the modes don't count as values, since they need every mode to be real. With every imaginary mode, which is 3.2% of all, taken as a real one of the same size, the sums over the zone give a mean frequency of 259 cm⁻¹, a zero-point energy of 48.2 meV per atom, and at 298 K an entropy of 28.1 and a heat capacity of 21.3 J/(K·mol of atoms). The lowest gap in the spectrum runs from 419 to 442 cm⁻¹.", "The remaining notes are on the crystal's structure and ground state.", "Another structure of this formula, one from the Materials Project in space group P-1, lies 44 meV per atom below the crystal.", "Without spin–orbit coupling, a wide gap in r²SCAN of an oxide of Bi is typically within about 10% of the measured edge of absorption."]}, "run_times": {"this_property": ["Our DFT code, r²SCAN single point (18 atoms, 96 k-points): 35 s on 4 vCPUs (AMD EPYC).", "Our DFT code, r²SCAN single point, 131 runs: from 10 s (18 atoms, 96 k-points) to 51 s (36 atoms, 48 k-points) on 16 vCPUs (AMD EPYC), summing to 61 min.", "Our DFT code, r²SCAN DFPT permittivity and Born charges with their ground state (18 atoms, 60 k-points, further k-points of its own for the field's response): 48 s on 16 vCPUs (AMD EPYC).", "phonopy, phonon spectrum and thermal properties from given force constants (18 atoms): 7 s on 4 vCPUs (AMD EPYC).", "phonopy, phonon density of states from given force constants (18 atoms): 3 s on 4 vCPUs (AMD EPYC).", "phonopy, phonon dispersion from given force constants (18 atoms): 2 s on 4 vCPUs (AMD EPYC).", "Together these used 17 vCPU-hours."]}}